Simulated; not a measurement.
{"material": "YC2", "structure_type": "space group I4/mmm", "space_group": "I4/mmm (139)", "method": "Plane-wave PAW DFT, on a perfect, fully ordered crystal. r²SCAN, PBEsol and RPBE each relaxed it at 0 K within its space group, and searched its primitive cell for a lower electronic or magnetic state. Each keeps its own lattice. The main method is r²SCAN, whose lattice and moments any further method takes, with no such search. Spin–orbit coupling is left out unless it's named. Each film or square line is a flawless single crystal at 295 K, with the bulk's bands, and with walls that are assumed to scatter every electron diffusely. Grain boundaries, liners, surface states and confinement are left out, so the narrowest widths only show that model's limit. It's solved in the relaxation-time approximation, in which each state takes the transport time of the nearest patch of the Fermi surface in the bulk's full Boltzmann solution for scattering by phonons. A mean is over 192 evenly spread orientations, as for long grains in series.", "lab_check": "This model passed its lab check on elemental metals' films. With diffuse faces the main method differed from 16 measured rises in resistivity of thin single-crystal films, of 6 elemental metals and nearly all from one laboratory, by 39% on average (12 too low), where our limit for passing is 50%, and gave about half of the one magnet's. It differed from 12 less certain values by a factor of 1.5 on average. An earlier study of this model missed a stricter limit on more films. Lines are unchecked. No compound has a firm check.", "conventional_cell_by_method": {"r²SCAN": {"a_A": 3.6763, "c_A": 6.1843}, "PBEsol": {"a_A": 3.6241, "c_A": 6.1499}, "RPBE": {"a_A": 3.7168, "c_A": 6.2232}}, "primitive_cell_in_r²SCAN": {"vectors_A": [[-1.8381, 1.8381, 3.0921], [1.8381, -1.8381, 3.0921], [1.8381, 1.8381, -3.0921]], "fractional_sites": [["Y", 0.0, 0.0, 0.0], ["C", 0.3955, 0.3955, 0.0], ["C", 0.6045, 0.6045, 0.0]]}, "largest_difference_from_a_fuller_solution_on_the_Cartesian_axes_at_5_to_20_nm_percent": {"r²SCAN": 3.5, "PBEsol": 3.3, "RPBE": 3.8, "r²SCAN with spin–orbit coupling": 3.5}, "widths_nm": [2, 3, 4, 5, 7, 10, 15, 20, 30, 50], "mean_resistivity_uohm_cm": {"r²SCAN": {"bulk": 15.0, "film": [39.9, 32.2, 28.2, 25.6, 22.6, 20.3, 18.4, 17.5, 16.6, 15.9], "line": [68.6, 50.9, 41.9, 36.4, 30.2, 25.4, 21.8, 20.0, 18.2, 16.9]}, "PBEsol": {"bulk": 13.0, "film": [36.1, 29.1, 25.3, 23.0, 20.2, 18.0, 16.3, 15.4, 14.5, 13.9], "line": [63.4, 46.7, 38.3, 33.2, 27.3, 22.9, 19.4, 17.7, 16.0, 14.8]}, "RPBE": {"bulk": 18.0, "film": [43.5, 35.6, 31.3, 28.7, 25.6, 23.2, 21.4, 20.5, 19.6, 18.9], "line": [72.1, 54.1, 45.0, 39.5, 33.1, 28.4, 24.7, 22.9, 21.1, 19.8]}, "r²SCAN with spin–orbit coupling": {"bulk": 15.0, "film": [39.9, 32.3, 28.2, 25.7, 22.7, 20.3, 18.5, 17.5, 16.6, 16.0], "line": [68.8, 51.0, 42.0, 36.5, 30.2, 25.5, 21.8, 20.0, 18.2, 16.9]}}, "least_and_most_of_the_orientations_tried_in_r²SCAN_uohm_cm": {"film": {"5 nm": [16.3, 34.5], "10 nm": [13.1, 25.7], "20 nm": [11.5, 21.3]}, "line": {"5 nm": [22.4, 48.9], "10 nm": [16.0, 32.5], "20 nm": [12.9, 24.5]}}, "by_top_face_in_r²SCAN_uohm_cm": {"(001), with the current along [100]": {"film": {"5 nm": 30.4, "10 nm": 24.0, "20 nm": 20.6}, "line": {"5 nm": 48.9, "10 nm": 32.5, "20 nm": 24.5}}, "(001), with the current at right angles to [100]": {"film": {"5 nm": 30.4, "10 nm": 24.0, "20 nm": 20.6}, "line": {"5 nm": 48.9, "10 nm": 32.5, "20 nm": 24.5}}, "(100), with the current along [010]": {"film": {"5 nm": 34.5, "10 nm": 25.7, "20 nm": 21.3}, "line": {"5 nm": 48.9, "10 nm": 32.5, "20 nm": 24.5}}, "(100), with the current at right angles to [010]": {"film": {"5 nm": 16.3, "10 nm": 13.1, "20 nm": 11.5}, "line": {"5 nm": 22.4, "10 nm": 16.0, "20 nm": 12.9}}, "(110), with the current along [1-11]": {"film": {"5 nm": 19.6, "10 nm": 16.3, "20 nm": 14.7}, "line": {"5 nm": 31.6, "10 nm": 22.1, "20 nm": 17.4}}, "(110), with the current at right angles to [1-11]": {"film": {"5 nm": 21.1, "10 nm": 17.7, "20 nm": 16.0}, "line": {"5 nm": 34.2, "10 nm": 24.1, "20 nm": 19.0}}, "(101), with the current along [010]": {"film": {"5 nm": 33.5, "10 nm": 25.3, "20 nm": 21.1}, "line": {"5 nm": 48.9, "10 nm": 32.5, "20 nm": 24.5}}, "(101), with the current at right angles to [010]": {"film": {"5 nm": 20.6, "10 nm": 16.3, "20 nm": 14.0}, "line": {"5 nm": 28.9, "10 nm": 20.3, "20 nm": 16.0}}, "(111), with the current along [1-10]": {"film": {"5 nm": 25.7, "10 nm": 21.5, "20 nm": 19.4}, "line": {"5 nm": 37.8, "10 nm": 27.5, "20 nm": 22.3}}, "(111), with the current at right angles to [1-10]": {"film": {"5 nm": 19.0, "10 nm": 15.2, "20 nm": 13.1}, "line": {"5 nm": 25.8, "10 nm": 18.3, "20 nm": 14.5}}}, "mean_resistivity_of_a_10_nm_line": {"range_across_methods_as_percent_of_their_mean": 22.0, "over_copper's_in_the_same_functional": {"r²SCAN": 3.13, "PBEsol": 2.85, "RPBE": 3.27, "r²SCAN with spin–orbit coupling": 3.14}}, "mean_resistivity_of_a_5_nm_line": {"range_across_methods_as_percent_of_their_mean": 17.0, "over_copper's_in_the_same_functional": {"r²SCAN": 2.51, "PBEsol": 2.31, "RPBE": 2.56, "r²SCAN with spin–orbit coupling": 2.52}}, "run_times": ["r²SCAN relaxation of the crystal, with a search for lower electronic states, in the DFT code (3 atoms): 170 s on 32 vCPUs (AMD EPYC 9755).", "PBEsol relaxation of the crystal, with a search for lower electronic states, in the DFT code (3 atoms): 194 s on 32 vCPUs (Intel Xeon).", "RPBE relaxation of the crystal, with a search for lower electronic states, in the DFT code (3 atoms): 100 s on 32 vCPUs (AMD EPYC 9755).", "r²SCAN phonons and phonon-limited resistivity, in the DFT code (3 atoms): 1,244 s on 32 vCPUs (AMD EPYC 9755).", "PBEsol phonons and phonon-limited resistivity, in the DFT code (3 atoms): 69 s on one H100.", "RPBE phonons and phonon-limited resistivity, in the DFT code (3 atoms): 512 s on 32 vCPUs (AMD EPYC 9755).", "r²SCAN with spin–orbit coupling phonons and phonon-limited resistivity, in the DFT code (3 atoms): 222 s on one H100."]}